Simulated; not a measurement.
{"formula": "LiLa3SnS7", "space_group": "P6_3", "property": "relaxed structure and formation energy", "method": {"name": "r²SCAN", "program": "dft", "known_error": "On compounds other than oxides and halides in our tests, it missed measured formation enthalpies by 0.06 eV per atom and volumes by 1.6% on average. Its competing phases and elements may have used any of our builds. Put on one zero, their energies agreed within 0.13 meV per atom in nine of ten, but about one magnetic run in fifty ended in another state."}, "notes": ["A learned potential took the relaxation's first steps, and DFT finished it. No distortion of lower symmetry was looked for, except any that an order of spins or orbitals brings, so the crystal may be unstable against one.", "The values with spin–orbit coupling rest on a further run, with no atom moved. All the others leave it out.", "The hull is built from a list of measured and predicted phases of these elements, in the same method. Most of those were relaxed by a learned potential and then loosely by DFT, which in a few left the potential's cell as it was.", "A label such as S1 counts that element's sites, in the structure's order.", "Our list of phases has no other structure of this formula, so none was compared.", "The gap in r²SCAN is typically 20 to 30% too narrow, by our tests."], "values": {"formation_energy_eV_per_atom": -1.925, "energy_above_hull_meV_per_atom": 0, "cohesive_energy_eV_per_atom": 5.03, "band_gap_eV": 2.46, "gap_is_direct": false, "least_direct_gap_eV": 2.68, "density_g_per_cm3": 4.51, "volume_Å3_per_atom": 23.51, "magnetic_order": "none", "formation_energy_with_spin_orbit_eV_per_atom": -1.925, "band_gap_with_spin_orbit_eV": 2.44, "least_direct_gap_with_spin_orbit_eV": 2.65, "dimensions_of_bonding": 3, "is_polar": true, "nearest_neighbours_Å": {"Sn–S": 2.35, "Li–S": 2.6, "La–S": 2.85}, "neighbours": {"Li": "6 S (3 at 2.60 and 3 at 2.75 Å) [LiS₆ octahedron, angles 87 to 94°]", "La": "8 S at 2.85 to 3.44 Å", "Sn": "4 S (1 at 2.35 and 3 at 2.40 Å) [SnS₄ tetrahedron, angles 104 to 115°]", "S1": "1 Sn at 2.35 Å and 3 La at 3.03 Å", "S2": "1 Sn at 2.40 Å and 3 La (1 at 2.97, 1 at 3.04 and 1 at 3.13 Å)", "S3": "2 Li at 2.60 and 2.75 Å and 4 La (3 at 2.85 to 2.99 and 1 at 3.44 Å)"}, "shortest_distances_of_other_pairs_Å": {"Li–Li": 3.04, "Li–La": 3.53, "La–Sn": 3.82}, "lowest_mixture_of_other_formulas": [{"formula": "La2S3", "space_group": "Pnma", "share_of_atoms": 0.417, "formation_energy_eV_per_atom": -2.517, "structure_is_from": "the Materials Project"}, {"formula": "La2SnS5", "space_group": "Pbam", "share_of_atoms": 0.333, "formation_energy_eV_per_atom": -1.784, "structure_is_from": "the Materials Project"}, {"formula": "Li2SnS3", "space_group": "Cc", "share_of_atoms": 0.25, "formation_energy_eV_per_atom": -1.052, "structure_is_by_analogy": true}], "energy_above_that_mixture_meV_per_atom": -19}, "measured": ["Measured: band gap 2.4 eV (hexagonal).", "Measured: density 4.631 g/cm³ (hexagonal, calculated from X-ray cell)."], "structure": {"cell": {"a": 10.346, "c": 6.087}, "sites": [["Li", "2a", 0, 0, 0], ["La", "6c", 0.1359, 0.3578, 0.2331], ["Sn", "2b", "1/3", "2/3", 0.6584], ["S", "2b", "1/3", "2/3", 0.0452], ["S", "6c", 0.0917, 0.575, 0.494], ["S", "6c", 0.0947, 0.2434, 0.7727]], "relaxed_in": "r²SCAN", "before_relaxation": {"source": "a guess, made by putting other elements into another crystal's structure, and relaxing or resizing it with learned potentials", "space_group": "P6_3", "cell": {"a": 10.38, "c": 6.022}, "sites": [["Li", "2a", 0, 0, 0], ["La", "6c", 0.1344, 0.3576, 0.2425], ["Sn", "2b", "1/3", "2/3", 0.6672], ["S", "2b", "1/3", "2/3", 0.0579], ["S", "6c", 0.0922, 0.5761, 0.5023], ["S", "6c", 0.0934, 0.2441, 0.7733]]}}, "notes_on_the_results": {"notes": ["Through its 6 S, Li shares faces with 2 Li and 6 La, and corners with 6 La. Through its 8 S, La shares faces with 2 Li and 2 La, edges with 4 La and 1 Sn, and corners with 2 Li, 6 La and 2 Sn. Through its 4 S, Sn shares edges with 3 La, and corners with 6 La.", "The formation energy is relative to bcc Li, double hcp La, grey Sn and orthorhombic S₈.", "The Li₂SnS₃ in the mixture lies 8 meV per atom below a measured form, which is in space group C2/c (COD 4002128).", "The relaxed crystal is itself among the listed phases, one built by analogy with a form of La₃CuSnS₇.", "No moments survive from a start with parallel spins.", "The band gap is indirect, from Γ to a point near k = (0, 0, 0.36). The least direct gap lies at a point near k = (0, 0, 0.31). Here k is in the reciprocal axes of the conventional cell."]}, "run_times": {"relaxation_and_ground_state": ["The learned potential PET-MAD, first guess at the structure, which DFT may not use (24 atoms): 12 s on 4 vCPUs (Intel Xeon).", "r²SCAN single point, 2 runs (24 atoms): 8 s (16 k-points) and 61 s (36 k-points, spin-polarised) on 4 vCPUs.", "r²SCAN single point (24 atoms, 96 k-points): 15 s on 16 vCPUs (Intel Xeon).", "r²SCAN relaxation (24 atoms, 36 k-points, 5 steps): 13 s on 16 vCPUs (AMD EPYC).", "r²SCAN single point with band energies, 2 runs (24 atoms, 36 k-points): 10 s (bands at 15 k-points) and 13 s (bands at 37 k-points) on 16 vCPUs (AMD EPYC).", "r²SCAN+SOC single point with band energies (24 atoms, 16 k-points, bands at 12 k-points): 35 s on 16 vCPUs (AMD EPYC).", "Together these used 28 vCPU-minutes."]}}